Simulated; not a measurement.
{"subject": "Segregation of Pd to the coincidence interface of Mo(110) with Al-terminated α-Al2O3(0001)", "series": ["Guests at the coincidence interface of Mo(110) with Al-terminated α-Al2O3(0001), in which the guest changes", "Pd at the interfaces of Mo (bcc), in which the other material or the faces that meet changes"], "method": "Plane-wave PAW r²SCAN, at a cutoff of 540 eV, with no spin–orbit coupling, zero-point energy or entropy. The periodic cell has 150 sites and one guest for every 0.77 nm² of the interface, 8.2 Å from its images. Its size is fixed, and its second interface, whose atoms are held, is 13.8 Å away across the Mo. The learned potential PET-MAD proposed forms at the interface from 34 starts. r²SCAN relaxed 8 of those forms, mostly the likeliest to be lowest. The perfect crystal, in a cell of 128 sites, was searched likewise. The starts had the guest both on sites and in holes, and an atom that it replaces goes to the perfect crystal. A guest beside a vacancy wasn't tried, and a large one may lie lower there. Nor was it tried on the sites of the Al2O3 or inside that, where it may lie lower. Relaxations ran to 0.015 eV/Å, looser than the program's default, on 5 k-points with a Gaussian smearing of 0.25 eV. Each energy is a single point on 31 k-points, at a smearing of 0.15 eV, with a search for lower electronic states, extrapolated to no smearing. In those the program solves a few k-points and interpolates to the rest, which isn't its default, and the search's trials take a coarser mesh. The other cells' meshes are about as dense. The other methods are such single points on r²SCAN's lowest structures, scaled to their own volume of Mo: PBEsol (510 eV, lengths × 0.9932) and RPBE (510 eV, lengths × 1.008). Neighbours are an element's atoms up to 1.25 times as far as its nearest. A segregation energy is a form's energy less that of the guest's lowest form in the perfect crystal, so a negative one means that the interface binds it. Whether the guest would dissolve or precipitate isn't tested.", "known_errors": "In our tests on 6 cases at interfaces, twice the area moved the lowest segregation energy by 0.04 eV on average (8% of the mean size, and at most 0.11 eV), and the change in the work of separation by 0.07 eV on average (8% of the mean size, and at most 0.18 eV). Harder searches on other potentials found a form over 0.05 eV lower, in the bulk or at the interface, in none of 20 random cases, and on the faces in 4 of 20. None of those tests had a compound wire or SiO2. ", "lab_check": "Too few measurements could be compared to pass or fail our segregation energies at interfaces. Against the only one, a loosely measured enthalpy at Al's interface with Al₂O₃, r²SCAN bound the guest too weakly, by 57% of the measured size.", "clean_interface": {"method": "r²SCAN", "surface_cells_of_wire_and_partner": [11, 4], "angle_between_their_shortest_lattice_vectors_deg": 7.1, "wire_strain_percent": 0, "partner_principal_strains_percent": [2.4, -3.9], "wire_thickness_A": 13.8, "partner_thickness_A": 10.2, "wire_atoms_in_a_full_layer": 11, "wire_atoms_added_at_the_interface": 4, "wires_outer_layers": [{"atoms": 4, "spacing_from_the_partners_first_layer_A": 0.72}, {"atoms": 11, "spacing_from_the_partners_first_layer_A": 2.68}], "pairs_across_the_interface": {"Mo-Al": {"shortest_A": 2.71, "within_3.3_A": {"pairs_per_nm2": 31.1, "mean_A": 3.03}}, "Mo-O": {"shortest_A": 1.98, "within_2.64_A": {"pairs_per_nm2": 14.2, "mean_A": 2.2}}}, "work_of_separation_J_m2": 2.13, "parted_face": "The faces keep the interface's own arrangement or number of atoms, so they aren't both perfect.", "work_of_adhesion_against_a_perfect_face_J_m2": 1.45, "work_of_parting_one_layer_within_the_wire_J_m2": 5.92, "found_by": "learned potentials' searches over translations and the number of the wire's atoms, with the lowest forms relaxed in r²SCAN. The orientation and termination were chosen, and the interface was kept sharp.", "works_between_the_materials": "They're of this form in a slab with the oxide's far face bare, since a second interface raises them."}, "in_the_perfect_crystal": [{"form": "in place of Mo", "r²SCAN": {"site_without_the_guest": {"neighbours": "14 Mo at a mean 2.91 Å", "Voronoi_volume_A3": 15.6}, "guest_to_neighbours_A": {"Mo": [2.78, 2.78, 2.78, 2.78, 2.78, 2.78, 2.78, 2.78, 3.1, 3.1, 3.1, 3.1, 3.1, 3.1]}, "guest_Voronoi_volume_A3": 16.1, "largest_move_of_the_host_A": 0.05, "guest_Bader_charge_e": -0.88}}], "at_the_interface": [{"form": "in place of Mo, 1.6 Å from the plane", "such_places_per_nm2": 1.3, "r²SCAN": {"site_without_the_guest": {"neighbours": "10 Mo at a mean 2.88 Å, 2 Al at a mean 3.09 Å and 1 O at a mean 3.49 Å", "Voronoi_volume_A3": 17.3}, "guest_to_neighbours_A": {"Al": [2.75, 3.12], "Mo": [2.75, 2.79, 2.81, 2.83, 2.83, 2.85, 3.02, 3.09, 3.18, 3.23], "O": [3.34]}, "guest_Voronoi_volume_A3": 17.9, "largest_move_of_the_host_A": 0.08, "guest_Bader_charge_e": -1.11, "segregation_energy_eV": -1.32}}, {"form": "interstitial, on the plane", "such_places_per_nm2": 1.3, "r²SCAN": {"nearest_site_of_the_clean_cell_A": 1.98, "guest_to_neighbours_A": {"O": [2.15], "Al": [2.45, 2.83], "Mo": [2.47, 2.6, 2.74, 2.9, 2.91, 2.92]}, "guest_Voronoi_volume_A3": 14.8, "largest_move_of_the_host_A": 0.28, "guest_Bader_charge_e": -0.98, "segregation_energy_eV": -1.26}}, {"form": "in place of Mo, 1.6 Å from the plane", "such_places_per_nm2": 1.3, "r²SCAN": {"site_without_the_guest": {"neighbours": "11 Mo at a mean 2.89 Å and 1 Al at a mean 2.91 Å", "Voronoi_volume_A3": 17.1}, "guest_to_neighbours_A": {"Al": [2.65], "Mo": [2.73, 2.74, 2.79, 2.82, 2.91, 2.93, 2.94, 3.03, 3.13, 3.3, 3.33], "O": [3.53, 3.7, 3.94, 4.28]}, "guest_Voronoi_volume_A3": 17.8, "largest_move_of_the_host_A": 0.09, "guest_Bader_charge_e": -1.24, "segregation_energy_eV": -1.19}}, {"form": "in place of Mo, 1.6 Å from the plane", "such_places_per_nm2": 1.3, "r²SCAN": {"site_without_the_guest": {"neighbours": "11 Mo at a mean 2.89 Å and 1 Al at a mean 3.07 Å", "Voronoi_volume_A3": 17.7}, "guest_to_neighbours_A": {"Mo": [2.76, 2.77, 2.81, 2.84, 2.85, 2.88, 2.9, 2.92, 3.2, 3.21, 3.23], "Al": [2.82], "O": [3.55, 3.88, 3.93]}, "guest_Voronoi_volume_A3": 18.2, "largest_move_of_the_host_A": 0.1, "guest_Bader_charge_e": -1.0, "segregation_energy_eV": -1.14}}, {"form": "interstitial, 0.1 Å from the plane, towards the Al2O3", "such_places_per_nm2": 1.3, "r²SCAN": {"nearest_site_of_the_clean_cell_A": 1.98, "guest_to_neighbours_A": {"O": [2.15], "Mo": [2.49, 2.51, 2.84, 2.95], "Al": [2.5, 2.59, 2.88]}, "guest_Voronoi_volume_A3": 14.7, "largest_move_of_the_host_A": 0.25, "guest_Bader_charge_e": -0.98, "segregation_energy_eV": -0.65}}, {"form": "interstitial, 0.1 Å from the plane, towards the Al2O3", "such_places_per_nm2": 1.3, "r²SCAN": {"nearest_site_of_the_clean_cell_A": 1.97, "guest_to_neighbours_A": {"O": [2.15], "Mo": [2.45, 2.65, 2.67, 2.85], "Al": [2.47, 2.67, 2.81, 3.03]}, "guest_Voronoi_volume_A3": 14.2, "largest_move_of_the_host_A": 0.33, "guest_Bader_charge_e": -0.98, "segregation_energy_eV": -0.55}}, {"form": "in place of Mo, 0.3 Å from the plane, towards the Al2O3 (the tightest site)", "such_places_per_nm2": 1.3, "r²SCAN": {"site_without_the_guest": {"neighbours": "3 O at a mean 2.22 Å, 6 Mo at a mean 2.71 Å and 4 Al at a mean 2.88 Å", "Voronoi_volume_A3": 12.4}, "guest_off_that_site_A": 0.36, "guest_to_neighbours_A": {"O": [2.32, 2.4, 2.83], "Mo": [2.5, 2.54, 2.71, 2.73, 2.82, 2.92], "Al": [2.6, 2.83, 2.89]}, "guest_Voronoi_volume_A3": 13.7, "largest_move_of_the_host_A": 0.28, "guest_Bader_charge_e": -0.75, "segregation_energy_eV": -0.53}}, {"form": "in place of Mo, 1.6 Å from the plane (the roomiest site)", "such_places_per_nm2": 1.3, "r²SCAN": {"site_without_the_guest": {"neighbours": "11 Mo at a mean 2.89 Å, 1 Al at a mean 3.18 Å and 4 O at a mean 4.09 Å", "Voronoi_volume_A3": 17.9}, "guest_off_that_site_A": 0.33, "guest_to_neighbours_A": {"Mo": [2.71, 2.72, 2.76, 2.77, 2.85, 2.91, 2.95, 3.08, 3.32, 3.39], "Al": [2.89], "O": [3.4, 3.77, 3.97, 4.17]}, "guest_Voronoi_volume_A3": 18.6, "largest_move_of_the_host_A": 0.09, "guest_Bader_charge_e": -0.93, "segregation_energy_eV": -0.48}}], "lowest_form": {"segregation_energy_eV": {"r²SCAN": -1.32, "PBEsol": -1.24, "RPBE": -1.27}, "agreement": "The methods agree on the sign. In r²SCAN, PBEsol and RPBE the interface binds the guest. They span 0.08 eV, or 6% of the largest."}, "cohesion": {"method": "The cell is parted between its two materials by 13 Å of vacuum, with a dipole correction, and relaxed. The change in the work of separation is the guest's energy on the faces less that in its lowest form at the interface (Rice and Wang's measure), so a positive one strengthens it and a negative one embrittles it. This is ideal brittle parting, with no plasticity, and it matters only as far as the guest gathers there. r²SCAN relaxed 4 of the potential's forms on the faces. The two materials stay joined at the cell's second interface.", "lab_check": "This sort missed its lab check, of the sign of a guest's effect on adhesion. With the guest in the lowest form that counted on either face, r²SCAN (in some cases r²SCAN+rVV10) had the right sign in 12 of 13 cases where it lowers a measured adhesion, and in 6 of 11 where it raises one (3 of 11 before we found values on oxides' faces unsound, and stopped counting them). With the guest kept on the wire's face those were 9 of 13 and 9 of 11. Most of the measurements are loose, and a bare face can be far more reactive than a real one.", "with_the_guest_on_the_face_of_the_wire": {"form": "in place of Mo, in the outermost plane of the face of Mo, which is only of adatoms", "r²SCAN": {"site_without_the_guest": {"neighbours": "4 Mo at a mean 2.57 Å"}, "guest_to_neighbours_A": {"Mo": [2.59, 2.6, 2.77, 2.81, 3.06]}, "largest_move_of_the_host_A": 0.19, "guest_Bader_charge_e": -0.65, "change_in_work_function_eV": 0.15, "segregation_energy_eV": -2.25}, "change_in_work_of_separation_eV_per_guest": {"r²SCAN": -0.92, "PBEsol": -0.88, "RPBE": -0.95}, "at_this_coverage": {"r²SCAN": {"J_m2": -0.19, "percent_of_the_clean_work": -9.0}}, "agreement": "The methods agree on the sign. In r²SCAN, PBEsol and RPBE it lowers the work of this parting, which may not be the easiest. They span 0.07 eV, or 7% of the largest."}, "with_the_guest_on_the_face_of_the_other_material": "No value is given. In this cell a guest there can trade electrons with the wire, through the second interface, which it couldn't once they were parted. "}, "structure": {"about": "The lowest form at the interface, relaxed in r²SCAN, in Å, from the guest outwards. The interface is normal to z.", "cell": [[6.367, 5.145, 0.0], [-5.457, 7.718, 0.0], [0.177, 0.092, 24.071]], "atoms": "Pd 0.00 0.00 0.00; Al 0.74 1.33 2.29; Mo 2.75 -0.02 -0.06; Mo -2.79 0.04 -0.10; Mo -0.95 2.64 -0.06; Mo 0.93 -2.67 -0.07; Mo 0.89 1.28 -2.36; Mo -0.94 -1.26 -2.37; Mo -1.72 -2.47 -0.14; Mo 1.77 2.53 -0.13; Al -0.56 -1.62 2.60; Mo 1.76 -1.27 -2.32; Mo -1.81 1.29 -2.34; O 0.09 -0.09 3.34; O -0.30 2.47 3.37; O 2.20 1.32 3.38; Mo -3.65 -1.28 1.82; O -2.43 0.72 3.47; Mo 3.67 1.43 1.79; Mo 0.05 3.98 1.86; Mo 3.63 -2.56 -0.11; O 2.37 -1.31 3.52; O -2.22 -1.94 3.37; Mo -3.66 2.57 -0.09; Mo 3.60 1.30 -2.33; Mo 0.00 -3.84 -2.33; Mo -0.02 3.86 -2.33; Mo -3.66 -1.27 -2.33; Mo -0.02 0.01 -4.57; O 0.23 -3.02 3.50; Al -0.94 1.05 4.43; Mo -0.07 -4.30 1.84; Al -3.15 2.16 2.74; Al 3.84 -1.21 2.61; Al 1.57 -0.11 4.70; Mo 4.50 -1.28 -2.34; Mo 0.88 5.17 -0.14; Mo 2.71 -3.86 -2.32; Mo -0.98 -5.18 -0.20; Mo 0.90 -2.55 -4.55; Mo -4.57 1.29 -2.34; Mo 2.70 0.01 -4.56; Mo -0.95 2.58 -4.55; Mo -2.75 0.02 -4.56; Al 1.86 -2.80 4.38; Mo 1.79 2.58 -4.56; Mo -1.84 -2.56 -4.56; Al -3.06 -0.62 4.73; O -2.61 3.65 3.54; O 4.61 0.41 3.38; O 0.53 1.22 5.61; O -1.46 -0.35 5.59; O 0.97 -1.62 5.60; O 1.85 4.43 3.51; Al 3.59 1.73 4.50; Al -1.20 3.80 4.74; O -4.85 2.08 3.44; O -0.60 5.27 3.41; O -1.72 2.23 5.65; Mo 3.61 -2.57 -4.55; Mo -3.67 2.58 -4.55; O 3.09 0.33 5.63; Al -0.27 -4.51 4.79; O -1.32 -3.25 5.63; Al -0.60 -1.71 6.50; O 2.79 2.93 5.61; Mo -0.94 -5.13 -4.57; Mo 0.88 5.15 -4.56; Mo 0.88 1.30 -6.78; Mo -0.93 -1.28 -6.79; O -4.05 0.64 5.66; O 0.35 4.19 5.62; O 3.26 -2.62 5.66; O 1.27 -4.17 5.66; Mo 1.80 -1.28 -6.80; Mo -1.84 1.30 -6.79; Al -0.85 1.04 7.02; Al 1.20 2.78 6.49; Al 0.90 5.67 4.38; Al -3.33 2.15 6.54; Al 3.94 -1.08 6.50; Al 1.88 -2.83 7.01; Mo -0.03 -3.85 -6.78; Mo 3.61 1.30 -6.79; Mo -0.02 3.87 -6.79; O 0.00 -0.35 7.81; Mo -3.67 -1.28 -6.80; O 5.51 -0.93 5.57; Al 3.70 1.68 7.07; O -0.17 2.57 7.83; O 2.08 1.59 7.83; Mo 2.70 -3.84 -6.79; Mo 4.53 -1.28 -6.79; O -2.47 0.91 7.83; O -2.00 -1.91 7.80; Mo -4.57 1.29 -6.79; O 2.55 -1.28 7.78; O 0.26 -2.93 7.81; Al 1.54 -0.02 8.83; O -2.74 3.47 7.82; Al 0.97 5.52 7.03; O 4.56 0.26 7.79; Mo -0.02 0.02 -9.04; O 1.81 4.14 7.85; Al -0.57 -1.78 9.08; O -4.74 1.93 7.82; Mo 2.68 -0.01 -8.97; Al -3.01 -0.66 8.86; Mo -0.91 2.58 -9.01; Mo -2.76 -0.01 -9.02; Mo 0.87 -2.57 -9.06; Mo -1.83 -2.54 -9.01; O -0.64 5.42 7.83; Mo 1.77 2.59 -9.05; Al 1.26 2.75 9.12; Al -1.21 3.81 8.86; Al -3.32 2.08 9.13; Al -0.31 -4.54 8.84; Al 3.95 -1.16 9.08; Mo -3.68 2.60 -9.00; Mo 3.63 -2.56 -9.05; O -1.51 -0.53 9.96; O 0.95 -1.43 9.97; O 0.76 1.25 10.04; O 3.02 0.14 9.89; O -1.79 2.36 10.00; Mo -0.91 -5.15 -9.03; Mo 0.90 5.15 -9.07; O -1.12 -3.28 9.92; Al -0.88 0.98 10.54; O -3.87 0.59 10.00; O 3.39 -2.67 9.91; O 0.26 3.95 10.06; O 2.78 3.09 10.02; O 1.16 -4.38 9.97; Al 1.79 -2.84 10.53; Mo -1.85 1.34 -11.04; Al 3.63 1.65 10.54; Mo -0.98 -1.27 -11.23; Mo 1.80 -1.25 -11.17; Mo 0.87 1.27 -11.28; O 5.44 -0.83 10.01; Mo 3.61 1.28 -10.96; Mo -0.06 -3.86 -11.24; Mo -0.04 3.86 -11.25; Mo -3.65 -1.36 -11.28; Al 0.88 5.50 10.56; Mo 2.71 -3.83 -11.12; Mo -4.50 1.29 -11.15; Mo 4.55 -1.24 -11.22"}, "run_times": ["relaxations with the learned potential PET-MAD, which propose the guest's sites, 3 runs (128 to 150 atoms): 129 to 174 s each on 16 vCPUs (AMD EPYC).", "r²SCAN relaxation, 14 runs (128 to 151 atoms): 162 to 1,309 s each on 8 vCPUs (AMD EPYC, Intel Xeon).", "r²SCAN single point, with a search for lower electronic states, in the DFT code, 2 runs (128 to 150 atoms): 38 to 55 s each on one H200.", "r²SCAN single point, with a search for lower electronic states, in the DFT code, 10 runs (128 to 151 atoms): 673 to 2,029 s each on 16 vCPUs (AMD EPYC, Intel Xeon).", "PBEsol stresses of the perfect crystal, for its lattice, in the DFT code (1 atoms): 5 s on 16 vCPUs (AMD EPYC).", "PBEsol single point, with a search for lower electronic states, in the DFT code, 2 runs (128 to 150 atoms): 319 to 326 s each on 16 vCPUs (AMD EPYC).", "PBEsol single point, with a search for lower electronic states, in the DFT code, 3 runs (128 to 150 atoms): 30 to 36 s each on one H200.", "RPBE stresses of the perfect crystal, for its lattice, in the DFT code (1 atoms): 4 s on 16 vCPUs (AMD EPYC).", "RPBE single point, with a search for lower electronic states, in the DFT code, 2 runs (128 to 150 atoms): 431 to 533 s each on 16 vCPUs (Intel Xeon).", "RPBE single point, with a search for lower electronic states, in the DFT code, 3 runs (128 to 150 atoms): 22 to 30 s each on one H200.", "r²SCAN relaxation (150 atoms): 20 s on one H200.", "r²SCAN relaxation, 5 runs (150 to 151 atoms): 266 to 1,416 s each on 16 vCPUs (AMD EPYC, Intel Xeon).", "r²SCAN single point, with a search for lower electronic states, in the DFT code, 2 runs (150 atoms): 57 to 61 s each on one H100.", "PBEsol single point, with a search for lower electronic states, in the DFT code, 2 runs (150 atoms): 31 to 42 s each on one H100.", "RPBE single point, with a search for lower electronic states, in the DFT code, 2 runs (150 atoms): 33 to 35 s each on one H100."]}